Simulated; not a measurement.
{"formula": "Tl2UI2Br4", "space_group": "C2/m", "property": "magnetic ground state among collinear orders", "method": {"name": "r²SCAN+U (U = 1 eV on uranium)", "program": "dft", "known_error": "On oxides and halides of Ce and uranium we have tested it on only two measured magnets, which are too few to give its error."}, "notes": ["The moments are spins alone, and a site's is that within a sphere whose radius is about 0.4 of its atom's shortest bond.", "The values with spin–orbit coupling rest on a further run, with no atom moved and the spins started along c. All the others leave it out. A small change in an actinide's spin doesn't show that the coupling matters little.", "The moments on uranium are the spins alone, without the orbital moment, which opposes the spin and is usually as large or larger. The real moments on uranium, and their order, may be quite different, or they may vanish.", "In our tests on UO₂, CeO₂ and CeF₃, the gap in r²SCAN+U was about 1 to 3 eV too narrow (against the measured gaps in Chen and Kaltsoyannis, J. Phys. Chem. C 126, 11426, 2022; Lukens et al., Chemical Science, 2023; and Itoh et al., Journal of Luminescence, 2009).", "With spin–orbit coupling a gap in r²SCAN+U is usually too narrow, so it needn't be nearer the real one than the gap without."], "caution": "Some of these results are doubtful; see the notes after them.", "structure": {"cell": {"a": 14.138, "b": 7.657, "c": 7.828, "beta": 123.56}, "sites": [["Tl", "4i", 0.2453, 0, 0.7896], ["U", "2a", 0, 0, 0], ["I", "4i", 0.2513, 0, 0.3465], ["Br", "8j", 0.0483, 0.2517, 0.8045]], "relaxed_in": "r²SCAN+U (U = 1 eV on uranium)", "starting_structure": "a calculated one from the Alexandria database"}, "values": {"magnetic_order": "ferromagnetic", "kind_of_order_is_decided_in_this_method": false, "net_moment_μB_per_formula_unit": 2.0, "magnetisation_T": 0.066, "site_moments_μB": {"U": 1.94}, "with_spin_orbit": {"sizes_of_spin_moments_μB": {"U": 1.83}, "net_spin_moment_μB_per_formula_unit": 1.91}, "without_it_on_the_same_k_points": {"sizes_of_spin_moments_μB": {"U": 1.94}, "net_spin_moment_μB_per_formula_unit": 2.0}, "list_of_orders": [{"order": "parallel spins", "energy_meV_per_magnetic_atom": 0}, {"order": "spins opposed in all of the U–U pairs at 7.66 Å, none at 7.83 Å and half at 8.04 Å", "energy_meV_per_magnetic_atom": 0.1}, {"order": "spins opposed in none of the U–U pairs at 7.66 Å, all at 7.83 Å and none at 8.04 Å", "energy_meV_per_magnetic_atom": 0.1}, {"order": "spins opposed in all of the U–U pairs at 7.66 Å, all at 7.83 Å and half at 8.04 Å", "energy_meV_per_magnetic_atom": 0.1}]}, "ground_state": {"method": "r²SCAN+U", "program": "dft", "energy_above_hull_meV_per_atom": 13}, "notes_on_the_results": {"notes": ["By their coarse meshes of k-points, the list's energies can be several meV off.", "The magnetic order is undecided, since the lowest states are too close to rank with confidence. One of them has opposed spins and no net moment, and the values are for another. The spins lie 7.7 Å or more apart and hardly couple, so they would be paramagnetic at all but the lowest temperatures.", "This is the lowest state found from seven collinear starts. The list's distances and energies, per U, are from rougher runs with fewer k-points, on the structure relaxed from parallel spins. With the full k-points, and relaxed only where that promised a gain, the best other state lies 0.1 meV per U higher. In the rougher runs, an opposed order at +0.1 meV per U has a gap in r²SCAN+U that is 0.07 eV wider than parallel spins'. The list leaves out further states, from +0.3 up.", "The electrons with a U may settle in several states, and this is the lowest that a search found in this cell."]}}